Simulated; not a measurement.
{"film": "amorphous InGaZnO₄ of low density (4.75 g/cm³)", "defect": "an oxygen vacancy", "method": "Plane-wave PAW DFT in VASP 6.6.1, with the potentials In_d, Ga_d_GW, Zn, O and H, at 450 eV, in a periodic amorphous cell of about 72 metal atoms, made self-consistent at the one k-point (¼, ¼, ¼). Each run begins with a rough one in PBEsol, which in a charged cell gives a BRMIX warning, as it starts from neutral atoms. Every run is a single point at a structure that r²SCAN relaxed in our DFT code, in a cell that a learned potential had quenched. A defect's structure is a minimum from a search about one site. It needn't be the lowest there, nor its charge the stable one. The cell has one defect for about 100 O, and a uniform background cancels any charge. Its O are matched to the perfect film's by the least movement, which also names any vacant site, and a distance from the defect is from the nearest of that site and its H. The O K edge is the absorption of X-rays by one O's 1s electron, in the dipole approximation, as the mean of three polarisations. The cell is made self-consistent, without spin, with a whole 1s electron or half of one taken from that O and from the cell, in the meta-GGA r²SCAN or LAK. With that density held, the empty levels are found at four special k-points. A line's energy is its level, plus the cost in total energy of the whole hole in the same functional, plus one constant for each method, which puts crystalline ZnO's highest peak at 537.6 eV, the median of seven published spectra, which span 1.1 eV. Lines are Gaussians, 1 eV wide at half height, and there are no vibrations or excitations of a second electron. Everything is for 528 to 548 eV. The edge is where the cross-section first reaches 0.25 Mb, the mean energy is weighted by it, and a peak is a maximum that stands out by 3% of the highest. An initial-state shift is the depth of r²SCAN's 1s level with no hole, less the mean in the perfect cell. For that, the levels of the half of the atoms that lie furthest from the defect are aligned with the perfect cell's. The O is the hydroxyl's, or at a vacancy the one within 4 Å whose level the vacancy changes most, up or down. It's compared with the O at the same site of the perfect film. A film's spectrum would be the mean over all its O. In, Ga and Zn count as bonded to O within 2.65, 2.35 and 2.5 Å, and to H within 2.45, 2.2 and 2.25, and H to O within 1.3.", "film's_making": "The film is modelled by 8 cubic, periodic and stoichiometric cells of 168 atoms, with no surface and no hydrogen of their own. A learned potential cooled each from a melt, at 10 K/ps from 1,900 to 700 K, in a swollen box that it then released, which left it less dense, with wider voids. r²SCAN relaxed the cells to zero pressure, though a cube keeps a shear stress of about 1 GPa, and aged them: it put a vacancy (neutral, and +2) or a proton at each O, or a hydride beside each metal atom, relaxed, undid that and relaxed again, and kept any form that was over 0.04 eV lower with no O–O or metal–metal bond. A wider search can still find lower ones. A sputtered or ALD film isn't made so, and its structure may differ.", "known_errors": "At three sites in r²SCAN with a whole hole, a 3×3×3 mesh in place of the four k-points changed the cross-section by 1% on average, and moved the edge and peaks by at most 0.1 eV, though a faint peak can come or go. No larger cell was tried, and no second code has repeated a spectrum.", "lab_check": "Six measured peaks of crystalline β-Ga₂O₃, In₂O₃ and Mg(OH)₂ were compared with our nearest ones. On the scale that we had fixed beforehand, from the highest peaks of ZnO and MgO, r²SCAN's with a whole hole were 1.0 eV off on average, or 30% of the peaks' spacing, which misses our bar of 15%. That matched different peaks of MgO, so after seeing the spectra we set the scale here on ZnO alone. On it the miss is 0.5 eV (15%) with a whole hole in either functional, which is no fresh test. Half a hole does as well on the oxides, but gives no separate first peak in the hydroxide. The heights weren't checked, and we found no measured spectrum of a film like these or of a defect.", "series": "O K edges: oxygen vacancies in amorphous InGaZnO₄ of low density (4.75 g/cm³)", "cell": {"name": "cell 4, site 97", "atoms_with_no_defect": "In24 Ga24 Zn24 O96", "side_Å": 13.71, "film's_density_g/cm³": 4.75}, "charge": "0", "metals_about_the_vacant_site_in_the_perfect_film": "In2Zn", "atoms_within_4_Å_of_the_defect_or_described_below,_by_their_numbers_in_this_cell,_xyz_in_Å": "the vacant site: 0.00 0.00 0.00; In 18: 1.92 0.49 -0.61; In 13: -0.31 -0.02 -2.17; Zn 71: 1.02 0.10 2.25; O 131: 0.72 -1.75 1.89; O 89: 1.86 1.43 1.29; Zn 55: -1.23 -1.88 1.67; O 76: -2.70 -0.90 0.67; O 127: 2.61 -1.57 -0.50; O 74: -0.24 -2.19 -2.38; O 94: -2.23 0.46 -2.56; Zn 50: 2.03 -2.88 0.83; O 145: -1.95 -0.94 3.31", "O": "atom 89", "is": "the most changed O within 4 Å", "neighbours_(and_how_many_O_each_metal_has)": "Zn at 1.85 Å (3 O), Ga at 1.90 Å (4 O), In at 2.12 Å (3 O)", "from_the_defect_Å": 2.68, "in_the_perfect_film": "Ga at 1.83 Å (4 O), Zn at 1.94 Å (4 O), In at 2.08 Å (4 O)", "moved_from_there_Å": 0.19, "initial-state_shift_in_r²SCAN_eV": 0.42, "of_which_the_change_from_the_perfect_film_eV": 0.7, "absorption_in_the_perfect_film": {"cross-section_in_Mb_at_every_0.5_eV_from_528_eV": {"r²SCAN, whole hole": "0.00 0.00 0.00 0.00 0.01 0.04 0.09 0.16 0.26 0.39 0.60 0.75 0.74 0.82 0.96 1.02 1.03 0.87 0.68 0.61 0.65 0.73 0.75 0.65 0.55 0.50 0.49 0.44 0.37 0.33 0.36 0.37 0.39 0.41 0.42 0.41 0.39 0.38 0.40 0.41 0.38", "r²SCAN, half a hole": "0.00 0.00 0.00 0.00 0.02 0.06 0.12 0.18 0.24 0.36 0.48 0.58 0.65 0.72 0.82 1.04 1.18 1.10 0.89 0.75 0.80 0.94 0.94 0.82 0.72 0.72 0.69 0.57 0.48 0.46 0.45 0.44 0.47 0.49 0.49 0.47 0.45 0.45 0.46 0.44 0.42", "LAK, whole hole": "0.00 0.00 0.00 0.00 0.01 0.05 0.10 0.18 0.30 0.49 0.70 0.69 0.66 0.83 0.97 1.02 0.95 0.77 0.62 0.59 0.64 0.72 0.71 0.62 0.53 0.48 0.46 0.40 0.33 0.32 0.35 0.37 0.40 0.42 0.41 0.40 0.38 0.39 0.40 0.39 0.36"}, "peaks_in_eV_(and_Mb)": {"r²SCAN, whole hole": "535.8 (1.04), 538.8 (0.76), 544.8 (0.42)", "r²SCAN, half a hole": "536.0 (1.18), 538.7 (0.96), 544.8 (0.49)", "LAK, whole hole": "533.2 (0.72), 535.5 (1.02), 538.7 (0.73), 544.5 (0.42)"}, "edge_eV": {"r²SCAN, whole hole": 531.95, "r²SCAN, half a hole": 532.04, "LAK, whole hole": 531.8}, "mean_energy_eV": {"r²SCAN, whole hole": 538.72, "r²SCAN, half a hole": 539.09, "LAK, whole hole": 538.64}}, "absorption_with_the_defect": {"cross-section_in_Mb_at_every_0.5_eV_from_528_eV": {"r²SCAN, whole hole": "0.00 0.00 0.00 0.00 0.00 0.01 0.09 0.26 0.38 0.56 0.69 0.75 0.87 1.06 1.14 0.98 0.84 0.77 0.64 0.56 0.61 0.61 0.54 0.49 0.43 0.36 0.38 0.42 0.38 0.34 0.32 0.34 0.38 0.40 0.42 0.43 0.41 0.40 0.43 0.46 0.44", "r²SCAN, half a hole": "0.00 0.00 0.00 0.00 0.00 0.02 0.10 0.27 0.45 0.56 0.56 0.59 0.70 0.99 1.18 1.16 1.15 1.04 0.84 0.82 0.84 0.79 0.73 0.63 0.51 0.49 0.54 0.52 0.46 0.41 0.40 0.41 0.43 0.45 0.47 0.46 0.44 0.47 0.51 0.50 0.47", "LAK, whole hole": "0.00 0.00 0.00 0.00 0.00 0.03 0.14 0.29 0.41 0.59 0.70 0.79 0.93 1.06 1.01 0.87 0.81 0.71 0.58 0.57 0.61 0.55 0.51 0.47 0.40 0.36 0.39 0.38 0.35 0.32 0.32 0.33 0.36 0.40 0.42 0.43 0.41 0.41 0.45 0.44 0.41"}, "peaks_in_eV_(and_Mb)": {"r²SCAN, whole hole": "534.9 (1.15), 538.2 (0.63), 541.5 (0.42), 545.4 (0.43)", "r²SCAN, half a hole": "535.0 (1.19), 541.1 (0.54), 547.1 (0.51)", "LAK, whole hole": "534.6 (1.07), 537.9 (0.61), 547.2 (0.45)"}, "edge_eV": {"r²SCAN, whole hole": 531.47, "r²SCAN, half a hole": 531.45, "LAK, whole hole": 531.36}, "mean_energy_eV": {"r²SCAN, whole hole": 538.51, "r²SCAN, half a hole": 538.74, "LAK, whole hole": 538.45}}, "change_from_the_perfect_film_eV": {"edge": {"r²SCAN, whole hole": -0.48, "r²SCAN, half a hole": -0.59, "LAK, whole hole": -0.44}, "mean energy": {"r²SCAN, whole hole": -0.21, "r²SCAN, half a hole": -0.35, "LAK, whole hole": -0.19}}, "run_times": ["r²SCAN ground state, with core levels and field gradients, in VASP, 2 runs (167 to 168 atoms): 566 to 719 s each on 16 vCPUs (AMD EPYC, Intel Xeon).", "r²SCAN single point with a core hole, and its absorption at that density, in VASP, 2 runs (167 to 168 atoms): 2,119 to 2,432 s each on 16 vCPUs (AMD EPYC, Intel Xeon).", "r²SCAN single point with half a core hole, and its absorption at that density, in VASP, 2 runs (167 to 168 atoms): 1,203 to 2,208 s each on 16 vCPUs (AMD EPYC, Intel Xeon).", "LAK single point with a core hole, and its absorption at that density, in VASP, 2 runs (167 to 168 atoms): 2,449 to 3,600 s each on 16 vCPUs (AMD EPYC).", "LAK ground state, with core levels and field gradients, in VASP, 2 runs (167 to 168 atoms): 1,157 to 1,324 s each on 16 vCPUs (AMD EPYC)."]}